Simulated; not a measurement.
{"formula": "Zr4IrPd3", "space_group": "Pm", "property": "optical response and colour of a metal", "method": {"name": "r²SCAN", "program": "dft", "known_error": "In our tests on 21 metals, its reflectance near 633 nm missed the measured one by 4 percentage points in the median, but by 19 to 28 in copper, TiN and AuAl₂, and in an earlier test by 38 in VN."}, "notes": ["The spectrum is that of independent particles, without local fields or spin–orbit coupling. The free electrons' damping isn't calculated, but taken as 0.1 eV. The transitions between bands are smeared by 0.1 eV, and their lifetimes, which would smooth peaks and dips, are left out.", "A reflectance is a flat surface's at normal incidence, and the colour is that of its mirror reflection in daylight. They and ε are means over polarisations. The film is free-standing and has that mean ε, and the sunlight is AM1.5G. The sphere is far smaller than the wavelength, and a value for a range is a mean over photon energy. The dip is the lowest clear local minimum from 390 to 750 nm, and its place is only rough.", "The lowest plasmon is taken as the first energy at which ε₁ rises through zero with an ε₂ under 2, or under 5 if that zero is sharp. The strongest peak of energy loss can lie far higher. Over 8 eV ε₁ often grazes zero, so the plasmon can be many eV wide, and another zero could have counted. Its energy hasn't been tested against measurement."], "structure": {"cell": {"a": 5.421, "b": 4.404, "c": 6.323, "beta": 89.33}, "sites": [["Zr", "1a", 0, 0, 0], ["Zr", "1a", 0.2298, 0, 0.4976], ["Zr", "1b", 0.5115, 0.5, 0.8621], ["Zr", "1b", 0.7106, 0.5, 0.3446], ["Ir", "1a", 0.5234, 0, 0.1315], ["Pd", "1a", 0.7123, 0, 0.6279], ["Pd", "1b", 0.023, 0.5, 0.7126], ["Pd", "1b", 0.197, 0.5, 0.2244]], "relaxed_in": "r²SCAN", "starting_structure": "a guess, made by putting other elements into another crystal's structure, and relaxing or resizing it with learned potentials"}, "values": {"unscreened_plasma_energy_of_free_electrons_eV": 2.88, "least_unscreened_plasma_energy_over_polarisations_eV": 2.66, "polarisation_of_plasmon_and_onset": "in the direction in which the crystal conducts best", "lowest_plasmon_eV": 14.38, "interband_onset_eV": null, "reflectance_percent": {"450 nm": 45, "550 nm": 49, "633 nm": 52, "650 nm": 52}, "permittivity_at_633_nm": {"ε1": 1.5, "ε2": 20}, "dip_in_reflectance": {"wavelength_nm": 440, "reflectance_percent": 45}, "interband_ε2": {"0.5 eV": 73, "0.75 eV": 44, "1 eV": 33, "1.25 eV": 29, "1.5 eV": 25, "2 eV": 19, "3 eV": 15, "5 eV": 11}, "colour_CIELAB": {"L*": 76, "a*": 0, "b*": 4, "C*": 4}, "sunlight_absorbed_by_an_opaque_piece_percent": 45, "daylight_through_a_10_nm_film_percent": 26, "width_of_hyperbolic_range_eV": 0.0, "absorption_of_a_small_sphere_in_water_um2_per_um3": {"400 to 700 nm": 14, "700 to 1350 nm": 5.4}, "mean_interband_ε2_from_800_to_2500_nm": 37}, "ground_state": {"method": "r²SCAN", "program": "dft", "energy_above_hull_meV_per_atom": 0, "magnetic_order": "none"}, "notes_on_the_results": {"notes": ["The free electrons' plasma energy is 2.88 eV (3.2 nearly perpendicular to the bc plane, 2.8 at 7° from c and 2.7 along b). The plasmon is given for light polarised in the direction in which the crystal conducts best. That polarisation's ε₁ first rises through zero at 1.82 eV, but with an ε₂ of 18 that is too damped to count as a plasmon. The lowest zero that is sharp, or has little loss, is the plasmon at 14.38 eV.", "For light polarised in the direction in which the crystal conducts best, the ε₂ of the transitions between bands is already over 1 at 0.3 eV, the lowest energy that is looked at, so no onset is given. A clear window, in which it stays under 1 just above the plasmon, is looked for only where the plasmon lies under 5 eV.", "At 633 nm, by axis, ε is −3.0 + 23i at 36° from c, 2.4 + 20i at 37° from a and 5.2 + 17i along b. Depending on the polarisation, the reflectance runs from 46 to 58%, a contrast of 12 points.", "The absorption of a small sphere of it in water has no strong, clear peak between 0.5 and 5 eV, but rises to 49 μm² per μm³ by 5 eV. The sphere's plasmon needs ε₁ near −3.5 and a small ε₂.", "From 1.02 eV to 2.79 eV, ε₁ is negative for one polarisation and positive for another, and that is the widest of several such stretches. But to count as hyperbolic it has to be larger in size than ε₂ in both, and no such range is 0.05 eV wide. Within that stretch it comes nearest at 1.12 eV, where ε is −5.3 + 28i at 15° from a and 4.8 + 25i along b."]}, "run_times": {"this_property": ["r²SCAN single point with independent-particle optics (8 atoms, 392 k-points, 196-point k-mesh for the optics, 146 bands, k·p interpolation between the k-points): 3.5 min on 4 vCPUs (AMD EPYC)."]}}